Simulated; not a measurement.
{"formula": "Pd3P2S8", "space_group": "P-3m1", "property": "point defect", "of": {"defect": "Se on S's site", "site": ["S", "6i", 0.1794, 0.8206, 0.1872]}, "method": {"name": "r²SCAN+rVV10 supercell at one k-point, searched from several starting structures in PBEsol, corrected for its size, and set against HSE06's band edges", "program": "VASP 6.6.1, with our DFT code for the band edges and the permittivity, and pydefect 0.10.1 for the correction", "known_error": "This sort of defect wasn't checked systematically, but donors' levels deeper than 0.1 eV were 0.4 eV from measured ones on average, and anion vacancies' 0.6 eV; formation energies were 0.5 eV off for Schottky and Frenkel pairs, nearly all in halides, and a like calculation of neutral oxygen vacancies was 0.8 eV off."}, "notes": ["Charges from +2 to −2 were calculated, in a supercell of 52 atoms whose images lie 10.0 Å apart. There, at one mean-value k-point, away from Γ, VASP relaxed 13 defect structures with PBEsol, and then, with r²SCAN+rVV10, the best at each charge that the defect held. A relaxation stops, often at its first step in the second functional, once it is predicted to gain under 4 meV more in the first or 8 meV in the second, and that gain is counted. One that runs out of steps may have up to 50 meV left. The size correction (after Kumagai and Oba) uses a static permittivity of 6.9 to 8.1 by axis. Of two sites it is on the one that is lowest at a charge of 0, by 0.12 eV in PBEsol. Its other charges were started only there, and on another site its levels may differ.", "An electron that might trap itself beside it wasn't sought. Only the nearest neighbours are listed, so longer bonds may be left out. In such a compound of Pd, HSE06's gap may be too wide as well as too narrow, and the levels' depths err with it. The edges' error also passes into the formation energies of charged states, and of those with a shallow or localised carrier.", "The remaining notes are on the crystal's structure and ground state.", "The gap in r²SCAN+rVV10 is typically 20 to 30% too narrow, by our tests."], "structure": {"cell": {"a": 6.882, "c": 7.242}, "sites": [["Pd", "3e", 0.5, 0, 0], ["P", "2d", "1/3", "2/3", 0.3333], ["S", "2d", "1/3", "2/3", 0.5972], ["S", "6i", 0.1794, 0.8206, 0.1872]], "relaxed_in": "r²SCAN+rVV10", "starting_structure": "a measured one from the Crystallography Open Database"}, "values": {"host_band_gap_eV": 2.6, "stable_charges": [0], "transition_levels": [], "formation_energy_with_fermi_level_at_valence_band_top_eV": {"0": 0.04}, "formation_energy_with_fermi_level_in_mid_gap_eV": 0.04, "growth_for_these_energies": {"favours_the_defect": "most", "chemical_potentials_from_elements_at_0_K_eV": {"Se": 0.0, "S": -0.15}, "in_equilibrium_with": ["elemental Se", "solid PdPS from the Materials Project", "solid PdSe₂ (structure by analogy)"]}}, "ground_state": {"method": "r²SCAN+rVV10", "program": "our DFT code", "energy_above_hull_meV_per_atom": 0, "magnetic_order": "none"}, "notes_on_the_results": {"notes": ["Aligned by the mean electrostatic potential, HSE06's valence-band top lies 0.57 eV below r²SCAN+rVV10's, and its conduction-band bottom 0.36 eV above r²SCAN+rVV10's, whose gap is 1.67 eV with the supercell's settings. Unless it is said below, a deep level stays put while those edges move, so its depth changes by that edge's shift.", "The defect is neutral at every Fermi level, with no level in the gap.", "At a charge of 0, it has 1 P at 2.27 Å and 2 Pd at 2.45 Å, where S had 1 P at 2.12 Å and 2 Pd at 2.35 Å."]}, "run_times": {"this_property": ["Our DFT code, r²SCAN single point, 2 runs (13 atoms): 10 s (48 k-points) and 12 s (144 k-points) on 4 vCPUs (AMD EPYC).", "Our DFT code, r²SCAN single point with band energies, 3 runs (13 atoms): from 9 s (48 k-points, bands at 19 k-points) to 13 s (48 k-points, bands at 40 k-points) on 4 vCPUs (AMD EPYC), summing to 33 s.", "Our DFT code, HSE06 single point (13 atoms, 48 k-points): 34 s on 16 vCPUs (AMD EPYC).", "Our DFT code, r²SCAN DFPT Γ-point phonons, permittivity and Born charges with their ground state (13 atoms, 4×4×4 k-mesh, further k-points of its own for the field's response): 40 s on 16 vCPUs (AMD EPYC).", "pydefect, finite-size charge corrections, 11 runs: 2 s each on 4 vCPUs (Intel Xeon), summing to 22 s.", "Its runs, timed or not, include those on the perfect crystal, and any on an element, but not those behind its hull of competing phases."]}}